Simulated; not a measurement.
{"formula": "RbTiO(AsO4)", "space_group": "Pna2_1", "property": "band gap", "method": {"name": "HSE06, without phonons or spin–orbit coupling, but for the values that name the coupling", "program": "dft"}, "values": {"band_gap_eV": 4.84, "gap_type": "direct", "valence_top_at": "Γ", "conduction_bottom_at": "Γ", "least_direct_gap_eV": 4.84, "band_gap_with_spin_orbit_eV": 4.84}, "structure": {"cell": {"a": 13.274, "b": 6.7, "c": 10.761}, "sites": [["Rb", "4a", 0.1098, 0.1922, 0], ["Rb", "4a", 0.1182, 0.782, 0.2475], ["Ti", "4a", 0.128, 0.5043, 0.5678], ["Ti", "4a", 0.2473, 0.7649, 0.8186], ["As", "4a", 0.0005, 0.3312, 0.313], ["As", "4a", 0.1797, 0.0066, 0.5604], ["O", "4a", 0.0104, 0.537, 0.6795], ["O", "4a", 0.0129, 0.4925, 0.43], ["O", "4a", 0.1003, 0.8208, 0.8348], ["O", "4a", 0.1047, 0.1887, 0.2921], ["O", "4a", 0.1073, 0.2061, 0.5928], ["O", "4a", 0.1096, 0.8053, 0.5242], ["O", "4a", 0.2178, 0.5624, 0.6828], ["O", "4a", 0.2178, 0.4495, 0.4335], ["O", "4a", 0.2414, 0.5441, 0.9382], ["O", "4a", 0.2429, 0.4618, 0.1819]], "relaxed_in": "r²SCAN", "starting_structure": "a measured one from the Crystallography Open Database"}, "ground_state": {"method": "r²SCAN", "program": "dft", "energy_above_hull_meV_per_atom": 0, "band_gap_eV": 3.61, "magnetic_order": "none"}, "notes_on_the_results": {"notes": ["Spin–orbit coupling doesn't change the gap in r²SCAN on this structure, and so is taken not to change HSE06's."], "on_the_method": {"known_error": "In our tests on 35 oxides of early transition metals to which it gave over 4 eV, HSE06's gap was always wider than the measured one, mostly an edge of absorption, by 1.0 eV on average."}}, "run_times": {"this_property": ["HSE06 single point with band energies (64 atoms, 8 k-points, bands at 5 k-points): 3.2 min on 32 vCPUs (Intel Xeon).", "r²SCAN+SOC single point with band energies (64 atoms, 12 k-points, with a search for the band edges over many further k-points): 6.6 min on 16 vCPUs (AMD EPYC).", "Together these used 3.4 vCPU-hours.", "Of these, the runs added for a study of the band edges with spin–orbit coupling (methods run: r²SCAN+SOC) used 1.8 vCPU-hours.", "A calculation may also rest on runs that weren't added for it."]}}